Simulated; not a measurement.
{"formula": "BaNi2Ge2", "space_group": "Pnma", "property": "dilute substitutional solute", "of": {"solute": "Te"}, "method": {"name": "r²SCAN supercell, relaxed in a fixed cell and corrected for its strain", "program": "dft", "known_error": "In pure non-magnetic metals, plain r²SCAN missed 22 measured heats of solution by 0.13 eV on average and up to 0.5, 32 changes of volume by 0.6 Å³ and up to 3.8, with transition metals' the worst, and 18 bindings with a vacancy by 0.07 eV and up to 0.2, and all three heats at saturation were 0.3 to 0.7 eV too high; no compound was checked."}, "notes": ["One atom of Te took the place of one of Ge or Ba or Ni in a supercell of 60 atoms that repeats every 9.3 Å, and the atoms were relaxed in the fixed cell. Each of three unlike sites was calculated."], "caution": "Some of these results are doubtful; see the notes after them.", "structure": {"cell": {"a": 8.301, "b": 11.578, "c": 4.265}, "sites": [["Ba", "4c", 0.1407, 0.25, 0.2429], ["Ni", "8d", 0.1451, 0.5018, 0.8468], ["Ge", "8d", 0.0988, 0.5774, 0.3376]], "relaxed_in": "r²SCAN", "starting_structure": "a calculated one from the Open Quantum Materials Database"}, "values": {"replaces": "Ge", "heat_of_solution_from_its_element_eV": -1.11, "chemical_potential_of_the_replaced_atom_for_that_heat_from_its_element_eV": -0.98, "heat_of_solution_at_saturation_eV": 2.27, "change_of_volume_Å3_per_solute_atom": 5.9}, "ground_state": {"method": "r²SCAN", "program": "dft", "energy_above_hull_meV_per_atom": 0, "magnetic_order": "none"}, "notes_on_the_results": {"notes": ["Its heat of solution on Ge is −1.11 eV, counted from trigonal Te (space group P3_121), so dissolving it gives off heat. That is for the growth of the host that favours the solute most, with a chemical potential, counted from the element at 0 K, of −0.98 eV for Ge, in equilibrium with elemental Ni and solid BaNiGe. The heat would be 1.03 eV on Ba and 1.92 eV on Ni, in the growth that favours each. So those differences needn't be site preferences. The Te prefers the site of Ge to that of Ba by 3.05 eV where the host is grown poorest in Ge, and the site of Ge to that of Ba by 1.32 eV where it is poorest in Ba or Ni. At saturation the heat on Ge is 2.27 eV, with chemical potentials, counted from the elements at 0 K, of −2.80 eV for Te and −0.40 eV for Ge, in equilibrium with solid BaTe from the Materials Project, solid Ni₅Ge₃ from the Materials Project and solid Ni₃Ge from the Materials Project. The higher the heat at saturation, the less dissolves.", "With the Te on Ge, relaxing moves the nearest atoms: 4 Ni by between 0.04 Å inwards and 0.12 Å outwards. The Te ends 0.36 Å off the site, and as nearest neighbours has 4 Ni at 2.45 to 2.58 Å. By the cell's stress and the host's bulk modulus, each atom of Te would swell the crystal by 5.9 Å³, or 29% of a mean atom's volume. This state has no moments, and no run started with one on the solute.", "On Ba the Te would change the volume by −0.6 Å³, ends 0.69 Å off the site, and has 2 Ni at 2.67 Å and 1 Ge at 2.82 Å. On Ni it would change the volume by +16.9 Å³, and has 3 Ni at 2.54 to 3.23 Å and 4 Ge at 2.64 to 2.82 Å.", "No site between the atoms was calculated. Each cell was relaxed again after the Te had been pushed 0.3 Å off its place, so that no symmetry could hold it. That lowered the cell's energy by 0.06 eV for the lone Te on Ba, and the results above are for that form. A lower form may still have been missed. Zero-point motion and the entropy of vibrations are left out."]}, "run_times": {"this_property": ["Choice of a supercell: 3 s on 16 vCPUs (AMD EPYC).", "r²SCAN single point, 11 runs: from 81 s (60 atoms, 16 k-points, spin-polarised) to 6.6 min (60 atoms, 120 k-points) on 16 vCPUs (AMD EPYC), summing to 34 min.", "r²SCAN relaxation in a fixed cell, 10 runs (60 atoms, 16 k-points): from 44 s (4 steps) to 1.9 min (8 steps) on 16 vCPUs, summing to 15 min.", "Together these used 13 vCPU-hours.", "Its runs, timed or not, include those on the perfect crystal, but not any shared ones behind its elements' energies and its competing phases."]}}